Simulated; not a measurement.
{"series": "Knocking In, kicked with any ligands of its own, off a rearranged form of amorphous InGaZnO₄ with OH, along the normal, after a modification (added HCl)", "what_changes": "the coverage, and with it the site", "about": "These values are gathered from the members' own records, and the series may have further members that aren't given here. A pair of members is compared in the methods that have both. The methods disagree on it if two put it in opposite orders, each by more than any stated margin, and it's otherwise too close to tell if one is within that margin. Signs are counted likewise. A percentage is null where the mean size is within the margin. Agreement between methods doesn't show that they're right.", "quantities": [{"quantity": "the least kick that takes it off, in eV", "methods_and_checks": ["Molecular dynamics in r²SCAN in VASP, on few k-points, with each threshold found to within 3%. Where surfaces are compared, each has one site, chosen for its few bonds to the host, and beside a foreign atom if any is. It needn't be the easiest site. A group's atoms all get the same velocity, and the threshold for a recoil of just one of them could be quite different. A sample was searched again in other functionals. Three thresholds in r²SCAN were checked against electron-beam damage. A threshold's largest part is the energy to free an atom, which was checked by 24 elements' cohesive energies, without zero-point or spin–orbit terms. In r²SCAN those are a mean of 0.36 eV (6%) off, and the differences between elements 0.51 eV (25%), of which 94% have the right sign. The three thresholds meet the marks that were set beforehand, and those differences miss theirs, of 20%. Neither check has a surface of this sort, so it's unchecked."], "members": [{"member": "none: In from atom 69, with 6 bonds to O", "note": "In(OH)₃ leaves. Its own record lists doubts.", "r²SCAN": 9.97}, {"member": "1 in the cell, or 0.9 per nm²: InCl from atom 71, with 5 bonds to O", "note": "InCl(OH)₂ leaves. Its own record lists doubts.", "r²SCAN": 9.61}]}, {"quantity": "the frozen removal energy, in eV", "methods_and_checks": ["In VASP, on few k-points. The energy to take the kicked atoms far away with every atom frozen, theirs and the slab's, as single points on the r²SCAN structure. The slab and the free atoms are each neutral, and each the lowest that a few starting spins led to. The other methods start from r²SCAN's electronic states, and only rVV10 has long-range dispersion. Nothing relaxes, so it's more than a desorption energy. It can't be measured."], "members": [{"member": "none: In from atom 69, with 6 bonds to O", "note": "Its own record lists doubts.", "r²SCAN": 12.39, "r²SCAN+rVV10": 12.69, "PBEsol": 12.1, "RPBE": 10.17, "HSE06": 12.78}, {"member": "1 in the cell, or 0.9 per nm²: InCl from atom 71, with 5 bonds to O", "note": "Its own record lists doubts.", "r²SCAN": 8.14, "r²SCAN+rVV10": 8.53, "PBEsol": 7.74, "RPBE": 6.07, "HSE06": 8.26}], "agreement": {"margin": 0.1, "all methods": {"on_each_member's_sign": {"agree": 2, "disagree": 0}, "on_each_pair's_order": {"agree": 1, "disagree": 0}}, "r²SCAN+rVV10 against r²SCAN": {"on_each_member's_sign": {"agree": 2, "disagree": 0}, "on_each_pair's_order": {"agree": 1, "disagree": 0}, "mean_difference": 0.345, "mean_absolute_difference_as_percent_of_the_mean_size": 3.4, "mean_absolute_difference_in_changes_between_members_as_percent_of_their_mean_size": 2.1}, "PBEsol against r²SCAN": {"on_each_member's_sign": {"agree": 2, "disagree": 0}, "on_each_pair's_order": {"agree": 1, "disagree": 0}, "mean_difference": -0.345, "mean_absolute_difference_as_percent_of_the_mean_size": 3.4, "mean_absolute_difference_in_changes_between_members_as_percent_of_their_mean_size": 2.6}, "RPBE against r²SCAN": {"on_each_member's_sign": {"agree": 2, "disagree": 0}, "on_each_pair's_order": {"agree": 1, "disagree": 0}, "mean_difference": -2.15, "mean_absolute_difference_as_percent_of_the_mean_size": 20.9, "mean_absolute_difference_in_changes_between_members_as_percent_of_their_mean_size": 3.5}, "HSE06 against r²SCAN": {"on_each_member's_sign": {"agree": 2, "disagree": 0}, "on_each_pair's_order": {"agree": 1, "disagree": 0}, "mean_difference": 0.255, "mean_absolute_difference_as_percent_of_the_mean_size": 2.5, "mean_absolute_difference_in_changes_between_members_as_percent_of_their_mean_size": 6.4}}}]}